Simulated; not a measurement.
{"formula": "PbCuVO4(OH)", "space_group": "Pnma", "property": "electronic permittivity and Born charges", "method": {"name": "HSE06 perturbation theory, with the ions held, on the structure from r²SCAN, in its magnetic order", "program": "dft", "known_error": "In our tests of HSE06 on 15 magnetic insulators, beside four in which it gave no value or didn't finish, the electronic permittivity was typically 6% from the measured one, and no crystal's mean error was much over 10%, except in two compounds of Eu, whose values were 20 and 51% too high, but no tested crystal was molecular or hydrogen-bonded."}, "notes": ["The indices and the reflectance, at normal incidence, hold well below the gap and above the vibrations, and the polarisability is by Clausius and Mossotti's relation. A single permittivity is a mean over directions, and the single index and the reflectance follow from the mean electronic permittivity. The principal indices are listed lowest first, and the birefringence is their spread.", "Tensors have x along a and y in the plane of a and b, and a Born tensor is that of the atom at its site's listed position, with a row for each direction of the field. An element's sites are numbered in the structure's order.", "The values leave out spin–orbit coupling.", "The remaining notes are on the crystal's structure and ground state.", "r²SCAN can choose the wrong magnetic order, or give one to a crystal that really has none."], "caution": "Some of these results are doubtful; see the notes after them.", "values": {"electronic_permittivity": 4.46, "refractive_index": 2.11, "principal_refractive_indices": [2.062, 2.109, 2.166], "birefringence": 0.104, "reflectance_below_the_gap": 0.128, "electronic_polarisability_Å3_per_formula_unit": 13.8, "electronic_permittivity_tensor": [[4.25, 0, 0], [0, 4.45, 0], [0, 0, 4.69]], "born_charges_e": [{"site": "Pb", "mean": 3.45, "tensor": [[3.31, 0, 0.13], [0, 3.28, 0], [-0.25, 0, 3.75]]}, {"site": "Cu", "mean": 2.26, "tensor": [[2.17, 0.01, -0.08], [0.55, 2.04, -0.24], [-0.01, 0.02, 2.57]]}, {"site": "V", "mean": 3.94, "tensor": [[3.52, 0, 0.01], [0, 4.38, 0], [-0.34, 0, 3.93]]}, {"site": "O1", "mean": -1.73, "tensor": [[-1.64, 0, 0.04], [0, -1.48, 0], [0.06, 0, -2.07]]}, {"site": "O2", "mean": -2.0, "tensor": [[-2.62, 0, 0.91], [0, -0.91, 0], [1.33, 0, -2.47]]}, {"site": "O3", "mean": -1.9, "tensor": [[-2.62, 0, 0.98], [0, -1.02, 0], [1.05, 0, -2.06]]}, {"site": "O4", "mean": -2.36, "tensor": [[-1.67, 0.16, -0.07], [0.23, -3.28, 1.27], [-0.1, 1.32, -2.12]]}, {"site": "H", "mean": 0.69, "tensor": [[1.22, 0, -0.48], [0, 0.27, 0], [-0.53, 0, 0.59]]}]}, "structure": {"cell": {"a": 7.729, "b": 6.05, "c": 9.199}, "sites": [["Pb", "4c", 0.1388, 0.25, 0.3313], ["Cu", "4a", 0, 0, 0], ["V", "4c", 0.1149, 0.25, 0.6993], ["O", "4c", 0.1381, 0.25, 0.062], ["O", "4c", 0.2884, 0.25, 0.5877], ["O", "4c", 0.4432, 0.25, 0.9125], ["O", "8d", 0.1113, 0.0052, 0.8035], ["H", "4c", 0.2485, 0.25, 1.0083]], "relaxed_in": "r²SCAN", "starting_structure": "a measured one from the Crystallography Open Database"}, "ground_state": {"method": "r²SCAN", "program": "dft", "energy_above_hull_meV_per_atom": 0, "magnetic_order": "antiferromagnetic"}, "notes_on_the_results": {"notes": ["Where the gap without exact exchange is narrow or closed, as it is here, HSE06's electronic permittivity can be far off. In our test on PbS, as HSE06 relaxed it, it was 24% too low.", "The structure's stability wasn't tested in HSE06. In r²SCAN a vibration at Γ is imaginary, at 24i cm⁻¹.", "The remaining notes are on the crystal's structure and ground state.", "Without a U, the gap in r²SCAN of a compound with moments on an open d shell can be several times too narrow."]}, "run_times": {"this_property": ["HSE06 single point (36 atoms, 12 k-points, spin-polarised): 2.3 min on 16 vCPUs (Intel Xeon).", "HSE06 DFPT permittivity and Born charges with their ground state (36 atoms, 12 k-points, further k-points of its own for the field's response, spin-polarised): 29 min on 32 vCPUs (Intel Xeon).", "Together these used 16 vCPU-hours."]}}